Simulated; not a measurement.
{"step": "SiH4* + F* → SiH3* + HF*", "face": "tetragonal WSi₂(112)", "about": "Part of a network of reactions for the thermal atomic layer deposition of WSi2 on itself. The slab was cut from the crystal at rev-vdW-DF2's lattice (a = 3.226, c = 7.858 Å), and is 8.4 Å thick, with its lowest 57% of atoms held and Si outermost. In rev-vdW-DF2 it had the lowest surface energy of 19 endings of 9 low-index faces that aren't polar, each in its smallest cell, at chemical potentials midway between those of the film's equilibria with its two neighbouring solids. In rev-vdW-DF2's tests of this slab with Cl, CO and an adatom, a finer k-mesh than the energies' moved an energy of adsorption by up to 0.005 eV (0.3%), a wider cell (where the site was the same) by 0.04 eV (2.4%), and more held layers by 0.09 eV (5.5%), where the percentages are of those energies' mean size. Its outer atoms shift off their symmetric places, in patterns that lie within 0.02 eV a cell of one another. The film is taken to be this form of the crystal, though it may grow in another, or be amorphous.", "method": "Plane-wave PAW DFT in our DFT code. rev-vdW-DF2 made the structures and vibrations, from starts that learned potentials proposed, and r²SCAN+rVV10, optB88-vdW and RPBE are single points on those structures. optB88-vdW is close kin to rev-vdW-DF2, so their agreement shows little, and RPBE has no dispersion, so it binds large fragments too weakly. A star marks what is adsorbed. Each fragment is alone in its cell on a clean face, where a film that grows is crowded and rough. Energies are electronic, with no zero-point energy unless they say so. The slab is W24Si60, with its lowest 48 atoms held, in a cell of 1.24 nm² by 25 Å, with a dipole correction. Its k-mesh is 2×2 shifted for structures and 3×3 for energies, which are extrapolated from a Gaussian smearing of 0.2 eV. Each energy had a search for lower electronic states. rev-vdW-DF2's also tested for a magnet, and the other methods have spin only where it found one. Wavenumbers are with the slab held still, so by the reduced mass the stretch of a bond to one of its atoms is too low, by up to about half where that atom is much the lighter. Reactants and products are each at their lowest found, and apart, from runs that aren't among those timed here. For a metal complex that any cycle doses, a whole silane, H2, O2, O3 and N2O, that is only among the forms in which it lands from the gas. Atoms count as bonded within 1.22 times the sum of their covalent radii plus 0.1 Å, and hollows of different stacking aren't told apart.", "search": "The learned potential PET-MAD began 18 scans and 40 guesses with the bonds half made, and refined the lowest, which it also tried at 24 other places. Another learned potential climbed from 32 copies of the lowest tops. DFT tried 3 of the lowest paths, and a lower one may exist. Moves between sites and conformers are taken to be faster than the step. One calculator jumped between all these structures, which is the likely cause of any warning on its trajectory's energy.", "known_errors": ["Against 15 barriers of small molecules on Ru, Rh, Ir and NiAl, derived from measurements (three are those of functionals that match molecular beams, one of them RPBE), the mean absolute error was 0.41 eV (46% of the mean size) in rev-vdW-DF2, 0.50 (55%) in r²SCAN+rVV10, 0.35 (39%) in optB88-vdW and 0.16 (18%) in RPBE. On average rev-vdW-DF2 put the 7 from the gas 0.56 eV (77%) too low, the 5 splittings on the surface 0.29 eV (31%) too low and the 3 recombinations 0.28 eV (22%) too high. In rev-vdW-DF2, 29 differences between them of over 0.2 eV (0.87 on average) were 58% off, and 86% had the right sign. So rev-vdW-DF2 missed our pass mark (0.2 eV and 25%, with differences under 50% off and 85% right in sign). RPBE met it. Trends between faces are barely tested. No measured case had a halogen, a precursor or a large ligand, or was on Mo or a silicide.", "A random 162 steps were searched again on PET-MAD alone, about three times as hard and from another seed. In rev-vdW-DF2 its top was over 0.1 eV lower (about 14% of a typical barrier) in 24, and that much higher in 11. Only 10 of the lower ones were converged saddles that lead to the products, and those were at most 0.5 eV lower.", "As a test of the program alone, VASP made r²SCAN+rVV10 single points on the same structures for 1099 steps of smaller fragments without spin. Its barriers differed from our DFT code's by a mean 0.004 eV (0.6% of their mean size), and by at most 0.03."], "outcome": "The top is a saddle that was converged on DFT's forces, with a negative curvature along its mode. DFT relaxations from its two sides gave the structures before and after it. Those could stop at 0.05 eV/Å, so either may be a shelf and no true minimum.", "top_above_the_reactants_eV": {"rev-vdW-DF2": 1.96, "r²SCAN+rVV10": 2.05, "optB88-vdW": 2.08, "RPBE": 2.08, "range": "0.12 eV, 6% of their mean size (0.12 eV without RPBE)"}, "reaction_energy_eV": {"rev-vdW-DF2": 0.91, "r²SCAN+rVV10": 0.95, "optB88-vdW": 1.0, "RPBE": 0.84, "range": "0.16 eV, 17% of their mean size (0.09 eV without RPBE)", "signs": "agree"}, "rates": {"about": "By transition-state theory, at kT/h over the highest in free energy of the top and the two sides, with no tunnelling, diffusion or count of equivalent paths. Where two fragments meet, a constant is per site, and is to be multiplied by both coverages. The adsorbate's atoms vibrate harmonically on a rigid slab, with imaginary modes and those under 50 cm⁻¹ raised to that, which understates the entropy of what is loosely bound.", "°C": [200, 300, 400], "forward": {"rev-vdW-DF2_zero_point_change_to_the_top_eV": -0.09, "rev-vdW-DF2_prefactor_over_the_top_at_300_°C_per_s": "2.0e+11", "log10_rate_constant_per_s": {"rev-vdW-DF2": [-8.6, -5.1, -2.6], "r²SCAN+rVV10": [-9.5, -5.9, -3.3], "optB88-vdW": [-9.9, -6.2, -3.6], "RPBE": [-9.9, -6.2, -3.6], "range": [1.3, 1.1, 1.0], "range_without_RPBE": [1.3, 1.1, 1.0]}}, "backward": {"rev-vdW-DF2_zero_point_change_to_the_top_eV": -0.12, "rev-vdW-DF2_prefactor_over_the_top_at_300_°C_per_s": "1.5e+11", "log10_rate_constant_per_s": {"rev-vdW-DF2": [1.4, 3.1, 4.3], "r²SCAN+rVV10": [0.9, 2.7, 3.9], "optB88-vdW": [1.0, 2.8, 4.0], "RPBE": [-0.7, 1.3, 2.8], "range": [2.1, 1.8, 1.5], "range_without_RPBE": [0.5, 0.4, 0.4]}}}, "in_rev-vdW-DF2": {"apart": {"SiH4*": "no bond to the slab", "F*": "F to 1 Si", "HF*": "no bond to the slab", "SiH3*": "Si to 1 Si"}, "along_the_path": {"before": {"eV_against_the_top_on_the_structures_mesh": -1.24, "parting_Si1–H2_Å": 1.5, "forming_H2–F6_Å": 3.79, "bonded": "F to 1 Si"}, "top": {"eV_against_the_top_on_the_structures_mesh": 0.0, "parting_Si1–H2_Å": 1.87, "forming_H2–F6_Å": 1.26, "bonded": "Si to 1 Si; F to 1 Si"}, "after": {"eV_against_the_top_on_the_structures_mesh": -1.07, "parting_Si1–H2_Å": 3.5, "forming_H2–F6_Å": 0.95, "bonded": "Si to 1 Si"}}, "at_the_top": {"bonds_to_the_slab_Å": {"Si1–Si(s)": [2.51], "F6–Si(s)": [1.94]}, "own_bonds_Å": {"Si1–H2": 1.87, "Si1–H3": 1.5, "Si1–H4": 1.49, "Si1–H5": 1.5, "H2–F6": 1.26}, "bader_charge_e": -0.49, "bader_charges_e": {"Si1": 1.97, "H2": 0.18, "H3": -0.62, "H4": -0.63, "H5": -0.63, "F6": -0.76}, "work_function_eV": {"clean": 4.63, "with_it": 4.49}, "largest_move_of_a_slab_atom_Å": 0.17, "wavenumbers_cm-1": "1070i 53 85 124 159 195 269 340 435 461 790 813 892 912 1044 2124 2134 2169", "structure_Å": "Si1 0.00 0.00 2.50; H2 -1.60 0.05 1.54; H3 1.42 -0.45 2.34; H4 -0.04 1.43 2.93; H5 -0.67 -0.89 3.50; F6 -2.82 0.39 1.57; Si(s) -0.33 -0.19 0.01; Si(s) -2.98 0.62 -0.35"}}, "notes": ["SiH4* is taken as it lands from the gas, with no full bond from its Si to the slab. A form with one may be much lower, and may be the one in which it lands on another face."], "run_times": ["a search for a fragment's poses with the learned potential PET-MAD (89 atoms): 140 s on 16 vCPUs (AMD EPYC).", "a search for a step's saddles with the learned potential PET-MAD (90 atoms): 2,312 s on 16 vCPUs (AMD EPYC).", "rev-vdW-DF2 search for a saddle and its ends in our DFT code, with the learned potential PET-MAD choosing the steps, 2 runs (90 atoms): 586 to 811 s each on 16 vCPUs (AMD EPYC).", "rev-vdW-DF2 relaxation of a slab in our DFT code (84 atoms): 26 s on 16 vCPUs (AMD EPYC).", "rev-vdW-DF2 single point on a slab in our DFT code, with a search for lower electronic states, 3 runs (84 to 90 atoms): 16 to 298 s each on 16 vCPUs (AMD EPYC).", "r²SCAN+rVV10 single point on a slab in our DFT code, with a search for lower electronic states, 2 runs (84 to 90 atoms): 82 to 146 s each on 16 vCPUs (AMD EPYC).", "optB88-vdW single point on a slab in our DFT code, with a search for lower electronic states, 2 runs (84 to 90 atoms): 29 to 54 s each on 16 vCPUs (AMD EPYC).", "RPBE single point on a slab in our DFT code, with a search for lower electronic states, 2 runs (84 to 90 atoms): 19 to 32 s each on 16 vCPUs (AMD EPYC).", "searches for saddles and their ends with a learned potential, and not DFT (90 atoms): 23 s on one shared H100.", "rev-vdW-DF2 force constants of an adsorbate by finite differences in our DFT code (90 atoms): 480 s on 16 vCPUs (AMD EPYC)."]}